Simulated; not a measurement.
{"formula": "NdFeO3", "space_group": "Pnma", "property": "altermagnetism and spin splitting", "method": {"name": "r²SCAN+U (U = 2.5 eV on Fe)", "program": "our DFT code", "known_error": "Its classing of a given order agreed with a second analysis for all 137 antiferromagnets in our tests, and r²SCAN overstated the largest splitting by 40% in the one metal that we set against photoemission (Yang et al., arXiv:2405.12575)."}, "notes": ["A mean splitting is over a k-mesh with points where symmetry allows no splitting, which in our tests made it typically 5% too low, and can hide most of a small one.", "The class leaves out the moments of the 4f electrons that are held in the core, and so holds only while those have no order of their own.", "The remaining notes are on the crystal's structure and ground state.", "Nd is calculated as trivalent, with its 4f electrons held in the core, so their moment and levels are left out. Its PAW file is pslibrary's, regenerated with an added f projector that was set by agreement with VASP.", "In our tests on oxides, the gap in r²SCAN with a U missed measured ones by 0.5 eV on average, and was about as often too wide as too narrow.", "r²SCAN+U can choose the wrong magnetic order, or give one to a crystal that really has none."], "structure": {"cell": {"a": 5.62, "b": 7.786, "c": 5.458}, "sites": [["Nd", "4c", 0.0526, 0.25, 0.4872], ["Fe", "4a", 0, 0, 0], ["O", "4c", 0.4758, 0.25, 0.5879], ["O", "8d", 0.2065, 0.5468, 0.7064]], "relaxed_in": "r²SCAN+U (U = 2.5 eV on Fe)", "starting_structure": "a measured one from the Crystallography Open Database"}, "values": {"is_altermagnet_without_4f_moments": true, "largest_spin_moment_within_a_sphere_without_4f_moments_μB": 3.93, "wave_type": "d", "mean_splitting_in_the_top_1_eV_of_filled_states_eV": 0.01, "mean_splitting_in_the_bottom_1_eV_of_empty_states_eV": 0.004, "largest_splitting_in_those_filled_states_eV": 0.071, "is_clearly_below_other_sorts_of_order": true, "best_other_order_less_best_altermagnet_meV_per_magnetic_atom": 32}, "ground_state": {"method": "r²SCAN+U", "program": "our DFT code", "energy_above_hull_meV_per_atom": 0, "magnetic_order_without_4f_moments": "antiferromagnetic"}, "notes_on_the_results": {"notes": ["In the calculated order, spins are opposed in all of the Fe–Fe pairs at 3.89 Å and in all at 3.92 Å. The real crystal's pattern can be another.", "It is an altermagnet, of d-wave type. No translation or inversion takes one spin's atoms to the other's, but a twofold screw rotation does. So the two spins' bands are split, with a sign that changes across two surfaces through Γ. Of the orders that were searched, the best that isn't an altermagnet lies 32 meV per Fe higher. That compares the best order of each sort on the structure and k-points of the search's rougher runs, and so leaves out what each gains by relaxing. An order that alternates from cell to cell is no altermagnet. For each of the 7 distinct ways to double the cell, the one that is most like this order was also run, with no atom moved from this order's own relaxed structure. The lowest of those, which alternates across the (010) planes, lies 34 meV per Fe higher. The energy that is given for the best other order counts the lowest of the doubled cells too.", "The splittings leave out spin–orbit coupling, and are between each band and the same band of the other spin at its k-point. The largest splitting found in the top 1 eV of the filled states is 0.071 eV, between −1.04 and −0.97 eV from the valence top, at a point near k = (0.42, 0.17, 0.08). Bands are paired in order of energy, which understates a splitting where they cross. Here k is in the reciprocal axes of the conventional cell."]}, "run_times": {"this_property": ["Our DFT code, r²SCAN+U single point, 8 runs (spin-polarised): from 21 s (20 atoms, 128 k-points) to 3.4 min (40 atoms, 64 k-points) on 16 vCPUs, summing to 8.9 min."]}}